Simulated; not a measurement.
{"formula": "Y2CoSn4", "space_group": "Amm2", "property": "magnetic moments under pressure", "method": {"name": "r²SCAN, from cells of slightly less and more volume with the shape and atoms relaxed, at 0 K", "program": "dft", "known_error": "In our tests of r²SCAN on three strongly magnetic metals, the net moment's fall with pressure was within 12% of the measured one in two of them, but three times too small in YFe₂, and in 29 crystals whose d ln m/d ln V was 1 or more, another meta-GGA found no magnetic order in half, and typically differed by a factor of two in the rest."}, "notes": ["The values leave out spin–orbit coupling.", "The remaining notes are on the crystal's structure and ground state.", "r²SCAN puts the magnetic metals Cr, Fe and Co too low in energy beside many of their compounds, so one that has been made can seem unstable, most of all where that element is among its competing phases."], "caution": "The crystal's structure or ground state is in some doubt; see the notes after the results.", "structure": {"cell": {"a": 4.43, "b": 4.448, "c": 16.845}, "sites": [["Y", "2a", 0, 0, 0], ["Y", "2b", 0.5, 0, 0.2093], ["Co", "2a", 0, 0, 0.7963], ["Sn", "2a", 0, 0, 0.3622], ["Sn", "2a", 0, 0, 0.6519], ["Sn", "2b", 0.5, 0, 0.5368], ["Sn", "2b", 0.5, 0, 0.8614]], "relaxed_in": "r²SCAN", "starting_structure": "a guess, made by putting other elements into another crystal's structure, and relaxing or resizing it with learned potentials"}, "values": {"log_moment_slope_with_log_volume": null, "hydrostatic_bulk_modulus_GPa": 69.5}, "ground_state": {"method": "r²SCAN", "program": "dft", "energy_above_hull_meV_per_atom": 50, "magnetic_order": "antiferromagnetic", "kind_of_order_is_decided_in_this_method": false}, "notes_on_the_results": {"notes": ["With 2% less and more volume (steps of 0.02 in ln V), and the shape and atoms relaxed, in the same magnetic order, the pressure changes by +1.46 and −1.31 GPa, which is a bulk modulus of 69.5 GPa. Each 1% of volume changes a by 0.24%, b by 0.26% and c by 0.49%.", "The moments are lost when squeezed, so no slope is given. From the squeezed cell to the stretched one, the integral of the spin density's size is 0.000, 0.096 and 0.137 μB per atom.", "The remaining notes are on the crystal's structure and ground state.", "The magnetic order is undecided, since the lowest states are too close to rank with confidence. Only some starts reach its moments, and DFT often gives such a metal moments that the real one lacks, so this one's may not be real."]}, "run_times": {"this_property": ["r²SCAN relaxation in a fixed cell, 10 runs (14 atoms, 270 k-points, spin-polarised): from 66 s (2 steps) to 2.6 min (4 steps) on 16 vCPUs (AMD EPYC), summing to 20 min."]}}